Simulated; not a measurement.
{"formula": "KTl2GaF6", "space_group": "Fm-3m", "property": "effective masses", "method": {"name": "r²SCAN without spin–orbit coupling or phonons, as the bare bands' conductivity masses, averaged over each edge's carriers at 300 K", "program": "The DFT code and BoltzTraP2 26.3.1", "known_error": "Without spin–orbit coupling, masses in compounds of Tl, Pb, Bi, Po or At can be far off, and in our tests on two lead chalcogenides were about four times the measured ones or more."}, "notes": ["The distance to the next band is the least at one k-point, among the states within 0.1 eV of the edge.", "Spin–orbit coupling on its heavy atoms can change the masses markedly.", "The remaining notes are on the crystal's structure and ground state.", "Without spin–orbit coupling, the gap in r²SCAN of a halide of Tl or Pb is typically about 10% too narrow.", "With spin–orbit coupling a gap in r²SCAN is usually too narrow, so it needn't be nearer the real one than the gap without."], "values": {"electron_mass_mₑ": 0.53, "electron_density_of_states_mass_mₑ": 1.2, "effective_density_of_conduction_states_at_300_K_per_cm3": 3.4e+19, "conduction_bottom_at": "X", "distance_to_the_next_conduction_band_eV": 0.97, "hole_mass_mₑ": 1.6, "hole_density_of_states_mass_mₑ": 5.0, "effective_density_of_valence_states_at_300_K_per_cm3": 2.8e+20, "valence_top_at": "X", "distance_to_the_next_valence_band_eV": 0.0}, "structure": {"cell": {"a": 8.78}, "sites": [["K", "4a", 0, 0, 0], ["Tl", "8c", 0.25, 0.25, 0.25], ["Ga", "4b", 0.5, 0.5, 0.5], ["F", "24e", 0.2843, 0, 0]], "relaxed_in": "r²SCAN", "starting_structure": "a calculated one from the Materials Project"}, "ground_state": {"method": "r²SCAN", "program": "dft", "energy_above_hull_meV_per_atom": 9, "magnetic_order": "none"}, "notes_on_the_results": {"notes": ["The remaining notes are on the crystal's structure and ground state.", "The crystal lies 9 meV per atom above another structure of this formula, one built by analogy with a form of Rb₂KGaF₆, in space group I4/m."]}, "run_times": {"this_property": ["r²SCAN single point with band energies, 3 runs (10 atoms, 4×4×4 k-mesh): from 14 s (bands at 89 k-points) to 15 s (bands at 61 k-points) on 4 vCPUs (Intel Xeon), summing to 44 s.", "r²SCAN single point with band energies, 3 runs (10 atoms, 4×4×4 k-mesh): from 11 s (bands at 320 k-points) to 15 s (bands at 229 k-points) on 16 vCPUs (Intel Xeon), summing to 40 s.", "BoltzTraP2, band interpolation and Boltzmann transport (10 atoms, 3 bands, 379 irreducible k-points): 15 s on 4 vCPUs (AMD EPYC).", "Together these used 15 vCPU-minutes."]}}